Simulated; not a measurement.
{"series": "Ions by the loss of Cl from ZrClBrₙ, in the gas", "what_changes": "the number of Br ligands, n", "about": "These values are gathered from the members' own records, and the series may have further members that aren't given here. A pair of members is compared in the methods that have both. The methods disagree on it if two put it in opposite orders, each by more than any stated margin, and it's otherwise too close to tell if one is within that margin. Signs are counted likewise. A percentage is null where the mean size is within the margin. Agreement between methods doesn't show that they're right.", "quantities": [{"quantity": "the threshold at 0 K of dissociative attachment, with the electron on what is lost, in eV", "methods_and_checks": ["A threshold is the least energy that an electron has to bring for the parts at rest, with no barrier or resonance calculated, and a negative one means that the step gives out energy. Single points in PySCF, in a triple-zeta basis with diffuse functions (quadruple zeta for CCSD(T)), on ωB97X-D3(BJ) structures, with a shared spin–orbit shift and, unless the value is vertical, zero-point energy. A member may never have been made. Each ion has the lowest form that any start reached. Other isomers weren't searched for, and may lie lower. Thresholds of attachment aren't checked against measurements."], "members": [{"member": "e⁻ + ZrCl → Zr + Cl⁻", "note": "The doublet of ZrCl lies too close to its quartet to be sure of its spin. One determinant may give only part of the spin–orbit lowering of the free Zr, so thresholds that produce it may be too high.", "ωB97M-V": 1.05, "PBE0-D3(BJ)": 1.49, "r²SCAN-D4": 1.52, "B2GP-PLYP-D3(BJ)": 1.11, "CCSD(T)": 0.96}, {"member": "e⁻ + ZrClBr → ZrBr + Cl⁻", "note": "The doublet of ZrBr lies too close to its quartet to be sure of its spin.", "ωB97M-V": 1.77, "PBE0-D3(BJ)": 1.73, "r²SCAN-D4": 1.7, "B2GP-PLYP-D3(BJ)": 1.92, "CCSD(T)": 1.92}, {"member": "e⁻ + ZrClBr2 → ZrBr2 + Cl⁻", "ωB97M-V": 1.65, "PBE0-D3(BJ)": 1.67, "r²SCAN-D4": 1.69, "B2GP-PLYP-D3(BJ)": 1.75, "CCSD(T)": 1.73}, {"member": "e⁻ + ZrClBr3 → ZrBr3 + Cl⁻", "ωB97M-V": 1.24, "PBE0-D3(BJ)": 1.33, "r²SCAN-D4": 1.36, "B2GP-PLYP-D3(BJ)": 1.44, "CCSD(T)": 1.35}], "agreement": {"margin": 0.05, "all methods": {"on_each_member's_sign": {"agree": 4, "disagree": 0}, "on_each_pair's_order": {"agree": 4, "disagree": 1, "too_close_to_tell": 1}}, "PBE0-D3(BJ) against ωB97M-V": {"on_each_member's_sign": {"agree": 4, "disagree": 0}, "on_each_pair's_order": {"agree": 5, "disagree": 1}, "mean_difference": 0.128, "mean_absolute_difference_as_percent_of_the_mean_size": 10.3, "mean_absolute_difference_in_changes_between_members_as_percent_of_their_mean_size": 58.8}, "r²SCAN-D4 against ωB97M-V": {"on_each_member's_sign": {"agree": 4, "disagree": 0}, "on_each_pair's_order": {"agree": 4, "disagree": 1, "too_close_to_tell": 1}, "mean_difference": 0.14, "mean_absolute_difference_as_percent_of_the_mean_size": 12.3, "mean_absolute_difference_in_changes_between_members_as_percent_of_their_mean_size": 66.1}, "B2GP-PLYP-D3(BJ) against ωB97M-V": {"on_each_member's_sign": {"agree": 4, "disagree": 0}, "on_each_pair's_order": {"agree": 6, "disagree": 0}, "mean_difference": 0.128, "mean_absolute_difference_as_percent_of_the_mean_size": 8.9, "mean_absolute_difference_in_changes_between_members_as_percent_of_their_mean_size": 18.3}, "CCSD(T) against ωB97M-V": {"on_each_member's_sign": {"agree": 4, "disagree": 0}, "on_each_pair's_order": {"agree": 6, "disagree": 0}, "mean_difference": 0.0625, "mean_absolute_difference_as_percent_of_the_mean_size": 7.5, "mean_absolute_difference_in_changes_between_members_as_percent_of_their_mean_size": 29.2}}}, {"quantity": "the threshold at 0 K of dissociative ionisation, in eV", "methods_and_checks": ["A threshold is the least energy that an electron has to bring for the parts at rest, with no barrier or resonance calculated, and a negative one means that the step gives out energy. Single points in PySCF, in a triple-zeta basis with diffuse functions (quadruple zeta for CCSD(T)), on ωB97X-D3(BJ) structures, with a shared spin–orbit shift and, unless the value is vertical, zero-point energy. A member may never have been made. Each ion has the lowest form that any start reached. Other isomers weren't searched for, and may lie lower. The check that follows covers only the members that are marked as within it. On 16 measured thresholds of dissociative ionisation (of halomethanes, three hydrides and three carbonyls), ωB97M-V is off by a mean of 0.25 eV (2.1%), which passes the limit of 3% that was set beforehand, as do its trends."], "members": [{"member": "e⁻ + ZrCl → Zr⁺ + Cl + 2 e⁻", "note": "The doublet of ZrCl lies too close to its quartet to be sure of its spin. One determinant may give only part of the spin–orbit lowering of the free Zr⁺, so thresholds that produce it may be too high.", "ωB97M-V": 11.2, "PBE0-D3(BJ)": 11.33, "r²SCAN-D4": 11.45, "B2GP-PLYP-D3(BJ)": 11.14, "CCSD(T)": 11.11}, {"member": "e⁻ + ZrClBr → ZrBr⁺ + Cl + 2 e⁻", "ωB97M-V": 11.84, "PBE0-D3(BJ)": 11.83, "r²SCAN-D4": 11.89, "B2GP-PLYP-D3(BJ)": 11.84, "CCSD(T)": 11.89}, {"member": "e⁻ + ZrClBr2 → ZrBr2⁺ + Cl + 2 e⁻", "ωB97M-V": 12.38, "PBE0-D3(BJ)": 12.31, "r²SCAN-D4": 12.36, "B2GP-PLYP-D3(BJ)": 12.38, "CCSD(T)": 12.43}, {"member": "e⁻ + ZrClBr3 → ZrBr3⁺ + Cl + 2 e⁻", "ωB97M-V": 12.58, "PBE0-D3(BJ)": 12.47, "r²SCAN-D4": 12.52, "B2GP-PLYP-D3(BJ)": 12.53, "CCSD(T)": 12.57}], "agreement": {"margin": 0.05, "all methods": {"on_each_member's_sign": {"agree": 4, "disagree": 0}, "on_each_pair's_order": {"agree": 6, "disagree": 0}}, "PBE0-D3(BJ) against ωB97M-V": {"on_each_member's_sign": {"agree": 4, "disagree": 0}, "on_each_pair's_order": {"agree": 6, "disagree": 0}, "mean_difference": -0.015, "mean_absolute_difference_as_percent_of_the_mean_size": 0.7, "mean_absolute_difference_in_changes_between_members_as_percent_of_their_mean_size": 16.7}, "r²SCAN-D4 against ωB97M-V": {"on_each_member's_sign": {"agree": 4, "disagree": 0}, "on_each_pair's_order": {"agree": 6, "disagree": 0}, "mean_difference": 0.055, "mean_absolute_difference_as_percent_of_the_mean_size": 0.8, "mean_absolute_difference_in_changes_between_members_as_percent_of_their_mean_size": 21.4}, "B2GP-PLYP-D3(BJ) against ωB97M-V": {"on_each_member's_sign": {"agree": 4, "disagree": 0}, "on_each_pair's_order": {"agree": 6, "disagree": 0}, "mean_difference": -0.0275, "mean_absolute_difference_as_percent_of_the_mean_size": 0.2, "mean_absolute_difference_in_changes_between_members_as_percent_of_their_mean_size": 4.9}, "CCSD(T) against ωB97M-V": {"on_each_member's_sign": {"agree": 4, "disagree": 0}, "on_each_pair's_order": {"agree": 6, "disagree": 0}, "mean_difference": 0.0, "mean_absolute_difference_as_percent_of_the_mean_size": 0.4, "mean_absolute_difference_in_changes_between_members_as_percent_of_their_mean_size": 10.3}}}, {"quantity": "the threshold at 0 K of dissociative attachment, with the electron on what remains, in eV", "methods_and_checks": ["A threshold is the least energy that an electron has to bring for the parts at rest, with no barrier or resonance calculated, and a negative one means that the step gives out energy. Single points in PySCF, in a triple-zeta basis with diffuse functions (quadruple zeta for CCSD(T)), on ωB97X-D3(BJ) structures, with a shared spin–orbit shift and, unless the value is vertical, zero-point energy. A member may never have been made. Each ion has the lowest form that any start reached. Other isomers weren't searched for, and may lie lower. Thresholds of attachment aren't checked against measurements."], "members": [{"member": "e⁻ + ZrCl → Zr⁻ + Cl", "note": "The doublet of ZrCl lies too close to its quartet to be sure of its spin. One determinant may give only part of the spin–orbit lowering of the free Zr⁻, so thresholds that produce it may be too high.", "ωB97M-V": 4.35, "PBE0-D3(BJ)": 4.4, "r²SCAN-D4": 4.42, "B2GP-PLYP-D3(BJ)": 4.43, "CCSD(T)": 4.17}, {"member": "e⁻ + ZrClBr → ZrBr⁻ + Cl", "note": "In the reference determinant of B2GP-PLYP-D3(BJ), ZrBr⁻ is a mixture of spins (⟨S²⟩ is 2.22, against 2.00 for a pure triplet), which makes B2GP-PLYP-D3(BJ) less sure.", "ωB97M-V": 4.17, "PBE0-D3(BJ)": 4.27, "r²SCAN-D4": 4.34, "B2GP-PLYP-D3(BJ)": 4.3, "CCSD(T)": 4.09}, {"member": "e⁻ + ZrClBr2 → ZrBr2⁻ + Cl", "note": "The methods disagree on the spin of ZrBr2⁻: the quartet is lower in PBE0-D3(BJ) and r²SCAN-D4, by up to 0.22 eV. The relaxed ZrBr2⁻ is taken as the doublet in every method.", "ωB97M-V": 3.6, "PBE0-D3(BJ)": 3.85, "r²SCAN-D4": 4.07, "B2GP-PLYP-D3(BJ)": 3.73, "CCSD(T)": 3.59}, {"member": "e⁻ + ZrClBr3 → ZrBr3⁻ + Cl", "note": "The singlet of ZrBr3⁻ lies too close to its triplet to be sure of its spin.", "ωB97M-V": 3.27, "PBE0-D3(BJ)": 3.33, "r²SCAN-D4": 3.45, "B2GP-PLYP-D3(BJ)": 3.53, "CCSD(T)": 3.39}], "agreement": {"margin": 0.05, "all methods": {"on_each_member's_sign": {"agree": 4, "disagree": 0}, "on_each_pair's_order": {"agree": 6, "disagree": 0}}, "PBE0-D3(BJ) against ωB97M-V": {"on_each_member's_sign": {"agree": 4, "disagree": 0}, "on_each_pair's_order": {"agree": 6, "disagree": 0}, "mean_difference": 0.115, "mean_absolute_difference_as_percent_of_the_mean_size": 3.0, "mean_absolute_difference_in_changes_between_members_as_percent_of_their_mean_size": 16.8}, "r²SCAN-D4 against ωB97M-V": {"on_each_member's_sign": {"agree": 4, "disagree": 0}, "on_each_pair's_order": {"agree": 6, "disagree": 0}, "mean_difference": 0.223, "mean_absolute_difference_as_percent_of_the_mean_size": 5.8, "mean_absolute_difference_in_changes_between_members_as_percent_of_their_mean_size": 31.8}, "B2GP-PLYP-D3(BJ) against ωB97M-V": {"on_each_member's_sign": {"agree": 4, "disagree": 0}, "on_each_pair's_order": {"agree": 6, "disagree": 0}, "mean_difference": 0.15, "mean_absolute_difference_as_percent_of_the_mean_size": 3.9, "mean_absolute_difference_in_changes_between_members_as_percent_of_their_mean_size": 14.2}, "CCSD(T) against ωB97M-V": {"on_each_member's_sign": {"agree": 4, "disagree": 0}, "on_each_pair's_order": {"agree": 6, "disagree": 0}, "mean_difference": -0.0375, "mean_absolute_difference_as_percent_of_the_mean_size": 2.5, "mean_absolute_difference_in_changes_between_members_as_percent_of_their_mean_size": 25.5}}}]}